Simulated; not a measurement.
{"formula": "Pd8B2Sb", "space_group": "C2/m", "property": "orbital make-up of the electronic states", "method": {"name": "r²SCAN, with Löwdin's projections of the states", "program": "our DFT code", "known_error": "In our tests on 61 crystals, our DFT code and VASP agreed within 0.05 eV on a centre and 1 point on a share nine times in ten, but another choice of orbitals often changes a share by 10 to 60% of itself, and typically moves a centre by 0.1 eV, or by 0.3 for an early metal's d and 0.7 for a metal's p."}, "notes": ["Our DFT code projects the states on free atoms' orbitals, made orthogonal by Löwdin's method, and our own script averages over energy, so counts and shares are approximate.", "A shell's centre is the mean energy of the middle 80% of its filled states, over all its element's atoms, and its marks are the means around their 10% and 90% points. Its count includes its share of the bonds, so a formally empty shell has one too.", "Energies are from the Fermi level, and states are counted down to −12 eV, or −17 for B 2p, Sb 5s and Sb 5p. A shell may have gaps between its marks, so its centre is a mean and needn't be a level. Weight in a distant band can pull a mark far out, and the centre too.", "Densities of states are of both spins, and are converged to about 5%, except beside narrow peaks and in dips. Those at the Fermi level are averaged over about 0.1 eV, so beside a steep edge they take in its tail.", "The rest of the states lies in shells that aren't named, such as most elements' outer s, or in no orbital, as between the atoms. Most metals' empty p shells aren't projected on, so their neighbours' counts and shares take in part of that weight.", "These states are calculated without spin–orbit coupling, which would split Sb 5p."], "structure": {"cell": {"a": 7.133, "b": 10.376, "c": 4.271, "beta": 103.09}, "sites": [["Pd", "4g", 0, 0.2564, 0], ["Pd", "4i", 0.3874, 0, 0.2066], ["Pd", "8j", 0.1973, 0.1348, 0.5892], ["B", "4h", 0, 0.3244, 0.5], ["Sb", "2a", 0, 0, 0]], "relaxed_in": "r²SCAN", "starting_structure": "a calculated one from the Alexandria database"}, "values": {"filled_shells": {"Pd 4d": {"electrons_per_atom": 9.3, "centre_eV": -3.1, "lower_mark_eV": -5.4, "upper_mark_eV": -1.1}, "B 2p": {"electrons_per_atom": 2.3, "centre_eV": -4.41, "lower_mark_eV": -6.2, "upper_mark_eV": -1.0}, "Sb 5s": {"electrons_per_atom": 1.5, "centre_eV": -10.3, "lower_mark_eV": -11.4, "upper_mark_eV": -2.6}, "Sb 5p": {"electrons_per_atom": 3.1, "centre_eV": -4.69, "lower_mark_eV": -6.3, "upper_mark_eV": -1.0}}, "states_at_the_fermi_level_per_eV_per_atom": 0.36, "mean_states_per_eV_per_atom_in_ranges_from_the_fermi_level": {"−1.5 to 0 eV": 0.89, "−0.3 to 0 eV": 0.38, "0 to 0.3 eV": 0.36, "0 to 1.5 eV": 0.32}, "shares_at_the_fermi_level_percent": {"Pd 4d": 54, "B 2p": 16, "Sb 5p": 11, "Sb 5s": 2, "the rest": 17}, "states_at_the_fermi_level_per_eV_per_atom_of_its_element": {"Pd 4d": 0.26, "B 2p": 0.31, "Sb 5s": 0.079, "Sb 5p": 0.44}}, "ground_state": {"method": "r²SCAN", "program": "our DFT code", "energy_above_hull_meV_per_atom": 91, "magnetic_order": "none"}, "notes_on_the_results": {"notes": ["Within 1.5 eV of the Fermi level the density of states, per eV and atom and averaged over about 0.1 eV, is highest (1.72) at the lower end of that range. Within 1.5 eV of the Fermi level it is lowest (0.27) at the upper end of that range."]}, "run_times": {"this_property": ["Our DFT code, r²SCAN single point with density of states (11 atoms, 324 k-points, 2,304-point k-mesh for the density of states): 73 s on 16 vCPUs (Intel Xeon)."]}}